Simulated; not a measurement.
{"formula": "EuTmCuS3", "space_group": "Cmcm", "property": "refractive index and optical absorption", "method": {"name": "r²SCAN by independent particles, moved to HSE06's gap, without excitons, local fields, phonons or spin–orbit coupling", "program": "our DFT code", "known_error": "We have no test on magnets or with 4f electrons held in the core, and in our tests on 54 other crystals with direct gaps over 1.2 eV, it missed the refractive index measured below the gap by 3% on average."}, "notes": ["Spin–orbit coupling, which is left out, may lower the onsets.", "The onsets share the error of HSE06's gap. In our tests on three rock-salt chalcogenides of divalent europium, HSE06's gap was 1 to 1.5 eV narrower than the measured one, and we have no test on its other compounds.", "Coordinates of k are in the reciprocal axes of the conventional cell.", "The remaining notes are on the crystal's structure and ground state.", "Tm is calculated as trivalent, with its 4f electrons held in the core, so their moment and levels are left out. Its PAW file is pslibrary's, regenerated with an added f projector that was set by agreement with VASP.", "r²SCAN can make the volume of a compound of divalent Eu 5% too small. Tm's empty 4f level may really lie below the conduction band, and narrow the gap.", "r²SCAN puts europium's filled 4f states too high, so the real gap may be much wider than r²SCAN's.", "r²SCAN can choose the wrong magnetic order, or give one to a crystal that really has none."], "caution": "Some of these results are doubtful; see the notes after them.", "values": {"refractive_index_at_long_wavelengths": 2.61, "electronic_permittivity": 6.82, "refractive_index_at_589_nm": 2.49, "refractive_index_at_589_nm_by_polarisation": {"along a": 2.46, "along b": 2.49, "along c": 2.52}, "birefringence_at_long_wavelengths": 0.178, "birefringence_at_589_nm": 0.058, "abbe_number": null, "onset_of_direct_absorption_at_1_per_μm_eV": 1.56, "onset_above_band_gap_eV": 0.06, "onset_of_direct_absorption_at_10_per_μm_eV": 1.66, "direct_absorption_at_589_nm_per_μm": 9.4, "efficiency_of_an_ideal_solar_cell_0.5_μm_thick_by_direct_absorption_percent": 29.6}, "structure": {"cell": {"a": 3.875, "b": 12.784, "c": 10.035}, "sites": [["Eu", "4c", 0, 0.2502, 0.25], ["Tm", "4a", 0, 0, 0], ["Cu", "4c", 0, 0.5265, 0.25], ["S", "4c", 0, 0.9222, 0.25], ["S", "8f", 0, 0.3627, 0.568]], "relaxed_in": "r²SCAN", "starting_structure": "a calculated one from the Materials Project"}, "ground_state": {"method": "r²SCAN", "program": "our DFT code", "energy_above_hull_meV_per_atom": 0, "magnetic_order_without_the_4f_moments_of_Tm": "ferromagnetic", "kind_of_order_is_decided_in_this_method": false}, "notes_on_the_results": {"notes": ["Every transition is moved up by 1.34 eV, which makes the least direct gap 1.56 eV, as in HSE06. The band gap in HSE06 is 1.50 eV, and without phonons nothing is absorbed between the two.", "The transition across r²SCAN's least direct gap, at the zone-boundary point k = (0, 1, 0), is weak: its Kane energy 2|p|²/m is 0.06 eV, as a mean over polarisations (0.18 along a, 0.00 along b and 0.00 along c). That is summed over the 4 transitions within about 0.03 eV of the lowest. No transition at that point up to 3.0 eV higher has a mean Kane energy of 1 eV.", "The polarisations' onsets lie close together: their spread, from where one reaches 1 per μm to where all do, is 0.07 eV.", "Up to 9 eV, the mean ε₂, smoothed, has peaks of 3.1 at 1.8 eV and 11 at 5.4 eV.", "Light of 589 nm lies above the direct gap, so the index there is the real part of a complex one, which we haven't tested and which can change fast with the wavelength. The mean index doesn't rise from 656 nm to 486, where it is 2.65 and 2.52, so it has no Abbe number.", "Sunlight (AM1.5G) offers 29.1 mA/cm² above the band gap of 1.50 eV, of which a film 500 nm thick on a mirror, with no reflection at its front, absorbs 26.9 by direct transitions. With only the radiative loss of a perfect absorber with that gap, a film's efficiency would be 29.6%. That is as uncertain as the absorption near the edge.", "The shift exceeds the gap that it corrects, so the strength of the absorption near the edge is uncertain. Where that absorption is strong, the index is uncertain too, even at long wavelengths. In a magnet one shift for all transitions is crude, and those within an ion's own shell, which colour many such crystals, are missing. The 4f electrons of Tm are held in the core, so every transition from or to them is missing, and the real crystal can absorb light below these onsets. r²SCAN misplaces the f levels of Eu, so the transitions from or to them are unreliable.", "The remaining notes are on the crystal's structure and ground state.", "The magnetic order is undecided, since the lowest states are too close to rank with confidence."]}, "run_times": {"this_property": ["Our DFT code, HSE06 single point with band energies (12 atoms, 48 k-points, bands at 3 k-points, spin-polarised): 4.1 min on 16 vCPUs (AMD EPYC).", "Our DFT code, r²SCAN single point with independent-particle optics (12 atoms, 160 k-points, 82 empty bands, spin-polarised): 33 min on 4 vCPUs (AMD EPYC).", "Our DFT code, r²SCAN single point with independent-particle optics (12 atoms, 160 k-points, 1 k-point for the optics, 50 empty bands, spin-polarised): 34 s on 16 vCPUs (AMD EPYC).", "Together these used 3.4 vCPU-hours."]}}